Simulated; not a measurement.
{"what": "The passage of one Rh atom through monolayer 1H-MoS₂ with O in place of one S of the upper face.", "series": ["Metals through monolayer 1H-MoS₂ with O in place of one S of the upper face (the metal changes)", "Rh through openings in monolayer 1H-MoS₂ (the opening changes)", "Rh through sheets with O in place of one chalcogen of the upper face (the sheet changes)"], "method": "Plane-wave PAW DFT in our DFT code, with a smooth cutoff about 540 eV, Gaussian smearing of 0.01 eV, a dipole correction and a search for lower electronic states at each minimum and top. Structures, and every value that names no other method, are from r²SCAN+rVV10 on Γ alone, at its own lattice constant. The values of HSE06+rVV10, rev-vdW-DF2, RPBE are single points at those structures, and not their own minima or saddles. HSE06's rVV10 has our DFT code's own fitted damping. RPBE has no dispersion. Each value under energies includes the change that r²SCAN+rVV10 gave on a Γ-centred 3×3 k-mesh. The periodic cell is neutral, with one guest, and the sheet free-standing, with no substrate, metal film or field. Energies are static, with no zero-point or thermal terms, and with collinear spin and no spin–orbit coupling.", "search": "The learned potential PET-MAD-S 1.6 proposed the structures: it dropped the atom on up to ten spots of each face (or of one, where they're alike) and put it at 16 random places in the sheet, all within 2.4 Å of the defect's middle, and relaxed 14 ways through, of which 3 had their minima relaxed in DFT. The minima and tops given here were then relaxed in r²SCAN+rVV10, with every atom free and the cell fixed, the tops by a climbing elastic band. The atom was also dropped into the widest channel in r²SCAN+rVV10 itself. The path is the lowest over all those hops, which may be joined through copies by symmetry. Hops that looked far lower than the highest weren't climbed. No path was tried on which the atom stays behind in place of one of the sheet's, so a lower route may exist.", "lab_check": "The barriers are unchecked, as we found no measured one for a metal's passage through a known opening. Against related measurements, mostly on supported sheets or bulk crystals, r²SCAN+rVV10 missed two of our marks. Taking a top under the free atom's energy plus 0.3 eV as passable, it gave 4 of 5 reported outcomes (3 of them inferred with DFT's help), but not the only one that was blocked, Au at bilayer silica. For K on graphene it gave a binding 46% (0.46 eV) stronger, and a height just over 7% lower, than those on graphite, against marks of 25% and 7%. It met our marks on 6 bond lengths in graphene's holes (1.2% off on average; 4 are EXAFS fits of N-doped carbon powders) and on adatoms' sites and magnetism (5 of 6 right, but not Co's site).", "known_errors": "The search can miss a lower path or minimum. A second one, with other random starts and twice the effort, moved 5 of 58 random cases' barriers by over 0.1 eV: one down by 0.4 eV (53%), and four up by 8 to 14%. Another learned potential led DFT to a barrier over 0.1 eV lower in 2 of 27 (by 4 to 5%), and to such a deeper minimum in 1 of 28 (by 7% of its binding). Cells about twice as large moved 10 barriers by 0.05 eV on average (1.5% of their mean, but 45% of the smallest), and their binding energies by up to 7%, though the cases that depend most on the k-mesh weren't among them. In 4 cases VASP, on the same structures, differed by up to 0.02 eV in the barrier (at most 8%) and up to 0.13 eV in the binding energy (29% of that one).", "definitions": "A minimum counts if the guest has pulled none of the sheet's atoms from its place and lies within 3.2 Å of the defect's axis, or else only where no other was found. A landing is the lowest such one that an atom dropped from that side relaxed into, which can lie within the sheet, or at which the proposed paths stopped at over 2.1 Å from the middle on that side, if the way from there has the same top. A barrier is the path's top over that landing, so it leaves out the energy to get away again afterwards. The binding energy is the free atom's and the empty sheet's, less that of the deepest minimum that counts, which needn't lie on the path. A height is over the sheet's middle plane, as that lies about the atom. The solid metal is fcc Rh.", "empty_sheet": {"cell": "Mo27S53O1", "unstrained_lattice_constant_A": 3.172, "faces_are_alike": false, "widest_straight_channel_radius_to_the_nuclei_A": 1.78, "cell_moment_muB": {"r²SCAN+rVV10": 0.0, "HSE06+rVV10": 0.0, "rev-vdW-DF2": 0.0, "RPBE": 0.0}, "highest_filled_and_lowest_empty_level_from_the_upper_vacuum_eV": {"r²SCAN+rVV10": [-6.13, -4.46], "HSE06+rVV10": [-6.46, -4.34]}, "about": "This is the lowest form that was found from starts near the plain cut. One whose atoms have hopped to other sites could be lower.", "largest_move_as_the_opening_relaxed_A": 0.18}, "free_atom_moment_muB": {"r²SCAN+rVV10": 3.0, "HSE06+rVV10": 3.0, "rev-vdW-DF2": 3.0, "RPBE": 3.0}, "energies": {"barrier_from_above_eV": {"r²SCAN+rVV10": 3.5, "HSE06+rVV10": 3.36, "rev-vdW-DF2": 3.32, "RPBE": 3.66}, "barrier_from_below_eV": {"r²SCAN+rVV10": 3.81, "HSE06+rVV10": 3.61, "rev-vdW-DF2": 3.7, "RPBE": 4.08}, "binding_energy_eV": {"r²SCAN+rVV10": 2.99, "HSE06+rVV10": 2.62, "rev-vdW-DF2": 3.3, "RPBE": 2.38}, "top_over_the_free_atom_eV": {"r²SCAN+rVV10": 0.82, "HSE06+rVV10": 0.99, "rev-vdW-DF2": 0.4, "RPBE": 1.7}, "deepest_minimum_over_the_solid_metal_eV": {"r²SCAN+rVV10": 2.8}, "top_over_the_solid_metal_eV": {"r²SCAN+rVV10": 6.61}, "deepest_minimum_over_an_adatom_on_the_perfect_sheet_eV": {"r²SCAN+rVV10": -0.01, "HSE06+rVV10": 0.02, "rev-vdW-DF2": -0.02, "RPBE": -0.02}, "top_over_an_adatom_on_the_perfect_sheet_eV": {"r²SCAN+rVV10": 3.81, "HSE06+rVV10": 3.63, "rev-vdW-DF2": 3.68, "RPBE": 4.05}}, "agreement": {"barrier_from_above": "The 4 functionals span 0.34 eV (10% of r²SCAN+rVV10's value), and agree on the sign.", "binding_energy": "The 4 functionals span 0.92 eV (31% of r²SCAN+rVV10's value), and agree on the sign.", "top_over_the_free_atom": "The 4 functionals span 1.30 eV (159% of r²SCAN+rVV10's value), and agree on the sign."}, "rates": {"about": "log₁₀ of the passages a second of an atom at the upper landing, by Arrhenius's law with an assumed, and not calculated, attempt frequency of 10¹³ per second. It leaves out getting away on the far side, and the atom's leaving by easier ways.", "at_100_C": {"r²SCAN+rVV10": -34.3, "HSE06+rVV10": -32.4, "rev-vdW-DF2": -31.8, "RPBE": -36.4, "spread_in_decades": 4.6}, "at_400_C": {"r²SCAN+rVV10": -13.2, "HSE06+rVV10": -12.2, "rev-vdW-DF2": -11.9, "RPBE": -14.4, "spread_in_decades": 2.5}}, "landing_from_above": {"height_A": 2.63, "nearest_neighbours_A": {"O": [2.24], "S": [2.24, 2.24], "Mo": [2.66]}, "guest_hirshfeld_moment_muB": 0.9, "guest_bader_charge_e": 0.38, "largest_move_of_a_sheet_atom_A": 0.17, "cell_moment_muB": {"r²SCAN+rVV10": 1.0, "HSE06+rVV10": 1.0, "rev-vdW-DF2": 1.0, "RPBE": 1.0}, "highest_filled_and_lowest_empty_level_from_the_upper_vacuum_eV": {"r²SCAN+rVV10": [-5.23, -4.57], "HSE06+rVV10": [-5.52, -4.12]}}, "landing_from_below": {"height_A": -2.74, "nearest_neighbours_A": {"S": [2.25, 2.25, 2.25], "Mo": [2.73]}, "guest_hirshfeld_moment_muB": 0.65, "guest_bader_charge_e": 0.28, "largest_move_of_a_sheet_atom_A": 0.17, "cell_moment_muB": {"r²SCAN+rVV10": 1.0, "HSE06+rVV10": 1.0, "rev-vdW-DF2": 1.0, "RPBE": 1.0}, "highest_filled_and_lowest_empty_level_from_the_upper_vacuum_eV": {"r²SCAN+rVV10": [-5.65, -5.3], "HSE06+rVV10": [-5.97, -4.84]}}, "top_of_the_path": {"height_A": 0.94, "nearest_neighbours_A": {"S": [2.24, 2.26, 2.34, 2.52], "Mo": [2.44, 2.6, 2.72]}, "guest_hirshfeld_moment_muB": 0.01, "guest_bader_charge_e": 0.09, "sheet_bonds_opened": ["Mo–S from 2.41 to 4.20 Å"], "sheet_bonds_made": ["Mo–S from 3.91 to 2.66 Å"], "largest_move_of_a_sheet_atom_A": 1.12, "cell_moment_muB": {"r²SCAN+rVV10": 1.0, "HSE06+rVV10": 1.0, "rev-vdW-DF2": 1.0, "RPBE": 1.0}, "highest_filled_and_lowest_empty_level_from_the_upper_vacuum_eV": {"r²SCAN+rVV10": [-5.53, -5.24], "HSE06+rVV10": [-5.8, -5.06]}, "energy_of_bending_the_sheet_alone_eV": 6.98}, "path": {"about": "From above to below, in r²SCAN+rVV10, without the finer mesh. Energies count from the landing from above, and the images' include the smearing's entropy.", "steps": [{"minimum_eV": 0.0, "height_A": 2.63, "nearest_neighbours_A": {"O": [2.24], "S": [2.24, 2.24], "Mo": [2.66]}}, {"hop": "not climbed, as it looked far lower than the highest"}, {"minimum_eV": 0.41, "height_A": 2.99, "nearest_neighbours_A": {"S": [2.29, 2.31, 2.33]}}, {"hop": "climbed", "top_eV": 3.44, "images_height_A": [2.99, 2.35, 1.75, 1.46, 1.18, 0.94, 0.38, 0.03], "images_eV": [0.41, 0.45, 1.04, 1.16, 3.09, 3.44, 3.25, 2.74], "images_cell_moment_muB": [1.0, 1.0, 1.0, 1.0, 1.0, 1.0, 1.0, 1.0]}, {"minimum_eV": 2.74, "height_A": 0.03, "nearest_neighbours_A": {"S": [2.25, 2.25, 2.4, 2.44], "Mo": [2.31, 2.6, 2.68, 3.11]}}, {"hop": "climbed", "top_eV": 3.44, "images_height_A": [0.03, 0.1, -0.12, -0.53, -0.78, -1.09, -1.73, -2.13, -2.74], "images_eV": [2.74, 3.05, 3.44, 3.24, 2.15, 2.06, 1.38, 1.08, -0.31], "images_cell_moment_muB": [1.0, 1.0, 1.0, 1.0, 1.0, 1.0, 1.0, 1.0, 1.0]}, {"minimum_eV": -0.31, "height_A": -2.74, "nearest_neighbours_A": {"S": [2.25, 2.25, 2.25], "Mo": [2.73]}}], "crosses_this_far_from_the_axis_A": 2.8, "higher_paths_tops_eV": [3.84, 3.87]}, "structures": {"about": "Cartesian positions in Å, from r²SCAN+rVV10, of the guest and of 24 of the sheet's atoms about its way.", "cell": [[14.276, 8.242, 0.0], [-14.276, 8.242, 0.0], [0.0, 0.0, 17.0]], "empty": ["Mo 3.16 -1.82 -0.02", "Mo 1.52 0.88 -0.08", "S 3.10 0.01 1.53", "S 3.17 0.01 -1.58", "Mo 4.74 0.92 0.00", "Mo -1.52 0.88 -0.08", "O 0.00 0.00 1.00", "S 0.00 0.00 -1.73", "S -1.55 2.68 1.53", "S -1.60 2.74 -1.58", "Mo 0.00 3.64 -0.02", "S 1.55 2.68 1.53", "S 1.60 2.74 -1.58", "S 0.00 5.46 1.56", "Mo 3.17 3.65 0.00", "S 4.75 2.74 1.57", "S 4.76 2.75 -1.55", "S -1.54 -2.68 1.53", "S -1.57 -2.75 -1.58", "Mo 0.00 -1.75 -0.08", "S 1.54 -2.68 1.53", "S 1.57 -2.75 -1.58", "S -3.10 0.01 1.53", "S -3.17 0.01 -1.58"], "landing_from_above": ["Rh 1.38 0.80 2.61", "Mo 3.17 -1.84 -0.02", "Mo 1.53 0.89 -0.04", "S 3.19 -0.09 1.63", "S 3.16 0.02 -1.55", "Mo 4.75 0.91 0.03", "Mo -1.54 0.89 -0.07", "O -0.01 0.00 1.04", "S 0.02 0.01 -1.69", "S -1.56 2.69 1.53", "S -1.60 2.74 -1.58", "Mo -0.01 3.67 -0.02", "S 1.52 2.81 1.63", "S 1.59 2.73 -1.55", "S -0.01 5.49 1.55", "Mo 3.16 3.65 0.03", "S 4.75 2.74 1.58", "S 4.75 2.75 -1.53", "S -1.55 -2.70 1.53", "S -1.57 -2.75 -1.58", "Mo 0.00 -1.78 -0.07", "S 1.55 -2.70 1.53", "S 1.57 -2.75 -1.58", "S -3.11 0.00 1.53", "S -3.17 0.01 -1.58"], "landing_from_below": ["Rh 1.66 0.96 -2.86", "Mo 3.16 -1.85 -0.02", "Mo 1.53 0.88 -0.14", "S 3.08 0.01 1.48", "S 3.25 -0.07 -1.65", "Mo 4.75 0.91 -0.02", "Mo -1.52 0.90 -0.09", "O 0.03 0.02 0.94", "S -0.09 -0.05 -1.86", "S -1.55 2.68 1.53", "S -1.61 2.76 -1.59", "Mo -0.03 3.66 -0.02", "S 1.55 2.66 1.48", "S 1.56 2.85 -1.65", "S 0.00 5.47 1.57", "Mo 3.17 3.66 -0.02", "S 4.74 2.73 1.55", "S 4.77 2.75 -1.56", "S -1.53 -2.67 1.52", "S -1.57 -2.76 -1.58", "Mo 0.02 -1.76 -0.09", "S 1.54 -2.68 1.53", "S 1.58 -2.77 -1.59", "S -3.08 0.01 1.52", "S -3.18 0.02 -1.58"], "top_of_the_path": ["Rh 2.55 1.60 1.15", "Mo 3.45 -1.97 -0.10", "Mo 1.55 -0.24 -0.10", "S 3.53 -0.34 1.69", "S 3.41 -0.11 -1.58", "Mo 4.93 0.81 0.09", "Mo -1.63 0.84 -0.07", "O -0.26 -0.15 0.96", "S -0.13 -0.07 -1.78", "S -1.61 2.64 1.59", "S -1.48 2.75 -1.49", "Mo -0.05 3.79 0.22", "S 1.47 3.35 2.09", "S 1.64 2.51 -0.80", "S -0.06 5.69 1.66", "Mo 3.15 3.97 0.27", "S 4.72 2.75 1.73", "S 4.64 2.77 -1.34", "S -1.73 -2.76 1.51", "S -1.80 -2.85 -1.75", "Mo -0.35 -1.89 -0.19", "S 1.50 -2.47 1.35", "S 1.55 -2.62 -1.62", "S -3.20 -0.05 1.49", "S -3.23 0.00 -1.63"]}, "run_times": ["relaxation with r²SCAN+rVV10 in our DFT code (3 atoms): 6 s on 8 vCPUs (AMD EPYC).", "starting structures, relaxed by the learned potential PET-MAD-S 1.6 (81 atoms): 47 s on 4 vCPUs (AMD EPYC).", "r²SCAN+rVV10 relaxations in our DFT code, with searches for lower electronic states, 20 runs (81 to 82 atoms): 110 to 675 s each on 16 vCPUs (AMD EPYC, Intel Xeon).", "a search for resting places and paths, by the learned potential PET-MAD-S 1.6 (82 atoms): 2,128 s on 8 vCPUs (AMD EPYC).", "r²SCAN+rVV10 climbing elastic band in our DFT code, with a search for lower electronic states at its top, 6 runs (82 atoms): 1,293 to 2,627 s each on 16 vCPUs (AMD EPYC).", "single points in our DFT code, with searches for lower electronic states, by r²SCAN+rVV10, rev-vdW-DF2, RPBE, 5 runs (1 to 82 atoms): 46 to 917 s each on 16 vCPUs (AMD EPYC, Intel Xeon).", "HSE06+rVV10 single point in our DFT code, started from r²SCAN+rVV10's, with searches for lower electronic states, 5 runs (1 to 82 atoms): 14 to 93 s each on one H200.", "single points in our DFT code, with searches for lower electronic states, by r²SCAN+rVV10 (81 atoms): 357 s on 16 vCPUs (AMD EPYC).", "r²SCAN+rVV10 relaxation of the solid metal in our DFT code (1 atoms): 12 s on 8 vCPUs (AMD EPYC)."]}